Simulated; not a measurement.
{"formula": "Ba4Pt3Au", "space_group": "Pmm2", "property": "Bader charges", "method": {"name": "r²SCAN, with Bader's analysis of the density", "program": "our DFT code", "known_error": "In our tests on over 100 crystals, our DFT code's and VASP's mean charges of an element differed by 0.01 e in the median, and by about 0.3 e at most, in perchlorates, where our DFT code's match a calculation with all the electrons."}, "notes": ["A Bader charge is not an oxidation state: in a salt it's usually smaller, and in an alloy it also counts how the atoms share the space.", "Our own script averages the atoms' charges, and gives any maximum of the density on a bond between two like atoms of a non-metal or metalloid to those atoms.", "Electrons between the atoms, as in an electride, count as an atom's unless the density has a maximum there.", "The values leave out spin–orbit coupling."], "values": {"mean_charges_e": {"Ba": 1.24, "Pt": -1.31, "Au": -1.02}, "mean_basin_volumes_Å3": {"Ba": 27.6, "Pt": 33.6, "Au": 33.2}}, "structure": {"cell": {"a": 4.381, "b": 4.745, "c": 11.753}, "sites": [["Ba", "1a", 0, 0, 0], ["Ba", "1b", 0, 0.5, 0.2876], ["Ba", "1c", 0.5, 0, 0.5054], ["Ba", "1d", 0.5, 0.5, 0.7679], ["Pt", "1a", 0, 0, 0.7206], ["Pt", "1b", 0, 0.5, 0.5609], ["Pt", "1c", 0.5, 0, 0.2138], ["Au", "1d", 0.5, 0.5, 0.0684]], "relaxed_in": "r²SCAN", "starting_structure": "a calculated one from the Alexandria database"}, "ground_state": {"method": "r²SCAN", "program": "our DFT code", "energy_above_hull_meV_per_atom": 22, "magnetic_order": "none"}, "run_times": {"this_property": ["Our DFT code, r²SCAN single point with Bader charges (8 atoms, 336 k-points): 42 s on 4 vCPUs (AMD EPYC)."]}}